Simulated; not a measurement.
{"formula": "AgInTe2", "space_group": "I-42d", "property": "the electronic permittivity and Born charges in a chosen functional, on the same structure", "method": {"name": "the electrons' response, starting from the crystal as relaxed in r²SCAN+rVV10", "program": "our DFT code", "settings": {"functional": "r2scan"}, "as_run": ["Our DFT code calculated the response to a field by perturbation theory in r²SCAN, on the structure from r²SCAN+rVV10."], "in_general": "Perturbation theory in the chosen functional, with no U, gives the electrons' response to a uniform field, with local fields and exchange and correlation. The structure and magnetic order stay the ground state's, so a difference between functionals is the electrons' alone. Against about 20 crystals' measurements, the mean permittivity in PBEsol was typically 10% high, in r²SCAN 4% high and in HSE06 2% off, more at narrow gaps. Our DFT code, or in a repeat VASP, gives the permittivity and the Born charges, and our own scripts impose the crystal's symmetry and the charges' sum rule, and take square roots for the indices."}, "notes": ["Our DFT code calculated the response to a field by perturbation theory in r²SCAN, on the structure from r²SCAN+rVV10."], "caution": "Some of these results are doubtful; see the notes after them.", "structure": {"cell": {"a": 6.481, "c": 12.74}, "sites": [["Ag", "4a", 0, 0, 0], ["In", "4b", 0, 0, 0.5], ["Te", "8d", 0.2459, 0.25, 0.125]], "relaxed_in": "r²SCAN+rVV10", "starting_structure": "a measured one from the Crystallography Open Database"}, "values": {"electronic_permittivity_in_r²SCAN": null, "refractive_index_in_r²SCAN": null, "birefringence_in_r²SCAN": null}, "notes_on_the_results": {"notes": ["This tool's values are printed only as calculated, and are too unsure to count as results. The response to a field didn't converge with the k-points. Our DFT code puts the error of ε∞ at 2.4.", "Electronic permittivity ε∞, with the ions held: 9.69 in the plane of a and b and 9.99 along c, with a mean of 9.79. Well below the gap and above the vibrations, the mean gives a refractive index of 3.129, and the birefringence is 0.048, with the higher index for a field along c.", "Born charges in e, as means over directions: Ag +1.16, In +2.78, Te −1.97 (principal values −2.72, −1.72 and −1.48)."]}, "run_times": {"this_calculation": ["Our DFT code, r²SCAN single point (8 atoms, 147 k-points): 17 s on 4 vCPUs (Intel Xeon).", "Our DFT code, r²SCAN DFPT permittivity and Born charges with their ground state, 2 runs (8 atoms): 5.5 min (147 k-points, 320-point k-mesh for the field's response in a reduced basis) and 19 min (600 k-points, 1,920-point k-mesh for the field's response in a reduced basis) on 16 vCPUs (Intel Xeon).", "Together these used 6.5 vCPU-hours."]}}